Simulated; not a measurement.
{"formula": "TiRhPtGa", "space_group": "I-4m2", "property": "orbital make-up of the electronic states", "method": {"name": "r²SCAN, with Löwdin's projections of the states", "program": "our DFT code", "known_error": "In our tests on 61 crystals, our DFT code and VASP agreed within 0.05 eV on a centre and 1 point on a share nine times in ten, but another choice of orbitals often changes a share by 10 to 60% of itself, and typically moves a centre by 0.1 eV, or by 0.3 for an early metal's d and 0.7 for a metal's p."}, "notes": ["Our DFT code projects the states on free atoms' orbitals, made orthogonal by Löwdin's method, and our own script averages over energy, so counts and shares are approximate.", "A shell's centre is the mean energy of the middle 80% of its filled states, over all its element's atoms, and its marks are the means around their 10% and 90% points. Its count includes its share of the bonds, so a formally empty shell has one too.", "Energies are from the Fermi level, and states are counted down to −12 eV, or −17 for Ti 3d, Ga 4s and Ga 4p. A shell may have gaps between its marks, so its centre is a mean and needn't be a level. Weight in a distant band can pull a mark far out, and the centre too.", "Densities of states are of both spins, and are converged to about 5%, except beside narrow peaks and in dips. Those at the Fermi level are averaged over about 0.1 eV, so beside a steep edge they take in its tail.", "The rest of the states lies in shells that aren't named, such as most elements' outer s, or in no orbital, as between the atoms. Most metals' empty p shells aren't projected on, so their neighbours' counts and shares take in part of that weight.", "These states are calculated without spin–orbit coupling, which would split Pt 5d."], "structure": {"cell": {"a": 3.976, "c": 7.317}, "sites": [["Ti", "2a", 0, 0, 0], ["Rh", "2c", 0, 0.5, 0.25], ["Pt", "2d", 0, 0.5, 0.75], ["Ga", "2b", 0, 0, 0.5]], "relaxed_in": "r²SCAN", "starting_structure": "a calculated one from the Alexandria database"}, "values": {"filled_shells": {"Ti 3d": {"electrons_per_atom": 2.8, "centre_eV": -2.97, "lower_mark_eV": -6.1, "upper_mark_eV": -0.7}, "Rh 4d": {"electrons_per_atom": 8.3, "centre_eV": -3.26, "lower_mark_eV": -5.7, "upper_mark_eV": -1.8}, "Pt 5d": {"electrons_per_atom": 8.9, "centre_eV": -4.57, "lower_mark_eV": -6.1, "upper_mark_eV": -2.3}, "Ga 4s": {"electrons_per_atom": 1.2, "centre_eV": -7.85, "lower_mark_eV": -9.7, "upper_mark_eV": -2.4}, "Ga 4p": {"electrons_per_atom": 2.5, "centre_eV": -4.27, "lower_mark_eV": -6.9, "upper_mark_eV": -1.1}}, "states_at_the_fermi_level_per_eV_per_atom": 0.21, "mean_states_per_eV_per_atom_in_ranges_from_the_fermi_level": {"−1.5 to 0 eV": 0.31, "−0.3 to 0 eV": 0.16, "0 to 0.3 eV": 0.61, "0 to 1.5 eV": 1.0}, "shares_at_the_fermi_level_percent": {"Ti 3d": 47, "Rh 4d": 22, "Pt 5d": 14, "Ga 4p": 13, "the rest": 5}, "states_at_the_fermi_level_per_eV_per_atom_of_its_element": {"Ti 3d": 0.39, "Rh 4d": 0.18, "Pt 5d": 0.11, "Ga 4s": 0.004, "Ga 4p": 0.11}}, "ground_state": {"method": "r²SCAN", "program": "our DFT code", "energy_above_hull_meV_per_atom": 0, "magnetic_order": "none"}, "notes_on_the_results": {"notes": ["Within 1.5 eV of the Fermi level the density of states, per eV and atom and averaged over about 0.1 eV, is highest (2.04) at +0.95 eV. It stays above half of that from +0.78 to +1.18 eV. Within 1.5 eV of the Fermi level it is lowest (0.15) at −0.10 eV."]}, "run_times": {"this_property": ["Our DFT code, r²SCAN single point with density of states (4 atoms, 10×10×10 k-mesh, 19×19×19 k-mesh for the density of states): 52 s on 4 vCPUs (AMD EPYC)."]}}